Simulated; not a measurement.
{"formula": "La2YGa", "space_group": "Cmcm", "property": "orbital make-up of the electronic states", "method": {"name": "r²SCAN, with Löwdin's projections of the states", "program": "our DFT code", "known_error": "In our tests on 61 crystals, our DFT code and VASP agreed within 0.05 eV on a centre and 1 point on a share nine times in ten, but another choice of orbitals often changes a share by 10 to 60% of itself, and typically moves a centre by 0.1 eV, or by 0.3 for an early metal's d and 0.7 for a metal's p."}, "notes": ["Our DFT code projects the states on free atoms' orbitals, made orthogonal by Löwdin's method, and our own script averages over energy, so counts and shares are approximate.", "A shell's centre is the mean energy of the middle 80% of its filled states, over all its element's atoms, and its marks are the means around their 10% and 90% points. Its count includes its share of the bonds, so a formally empty shell has one too.", "Energies are from the Fermi level, and states are counted down to −12 eV, or −17 for La 5d, Y 4d, Ga 4s and Ga 4p. A shell may have gaps between its marks, so its centre is a mean and needn't be a level. Weight in a distant band can pull a mark far out, and the centre too.", "Densities of states are of both spins, and are converged to about 5%, except beside narrow peaks and in dips. Those at the Fermi level are averaged over about 0.1 eV, so beside a steep edge they take in its tail.", "The rest of the states lies in shells that aren't named, such as most elements' outer s, or in no orbital, as between the atoms. Most metals' empty p shells aren't projected on, so their neighbours' counts and shares take in part of that weight.", "The d shells of La and Y are wide enough to take in part of the neighbours' states, so their weight in the filled states and at the Fermi level can be too high.", "The f shell of La is empty in the free atom, so its count is mixed in from other states, and its weight in the filled states and at the Fermi level depends much on the projection.", "The remaining notes are on the crystal's structure and ground state.", "r²SCAN can give a metal moments that are too large, or that the real one lacks, and can choose the wrong order."], "values": {"filled_shells": {"La 5d": {"electrons_per_atom": 2.3, "centre_eV": -1.07, "lower_mark_eV": -3.7, "upper_mark_eV": -0.2}, "La 4f": {"electrons_per_atom": 0.1, "centre_eV": -0.63, "lower_mark_eV": -2.4, "upper_mark_eV": -0.1}, "Y 4d": {"electrons_per_atom": 1.8, "centre_eV": -0.88, "lower_mark_eV": -3.4, "upper_mark_eV": -0.2}, "Ga 4s": {"electrons_per_atom": 1.2, "centre_eV": -5.86, "lower_mark_eV": -6.2, "upper_mark_eV": -4.7}, "Ga 4p": {"electrons_per_atom": 2.2, "centre_eV": -1.27, "lower_mark_eV": -2.4, "upper_mark_eV": -0.3}}, "states_at_the_fermi_level_per_eV_per_atom": 0.93, "mean_states_per_eV_per_atom_in_ranges_from_the_fermi_level": {"−1.5 to 0 eV": 1.16, "−0.3 to 0 eV": 1.28, "0 to 0.3 eV": 0.9, "0 to 1.5 eV": 1.26}, "shares_at_the_fermi_level_percent": {"La 5d": 44, "Y 4d": 25, "Ga 4p": 13, "La 4f": 6, "Ga 4s": 1, "the rest": 11}, "states_at_the_fermi_level_per_eV_per_atom_of_its_element": {"La 5d": 0.83, "La 4f": 0.1, "Y 4d": 0.94, "Ga 4s": 0.023, "Ga 4p": 0.48}}, "structure": {"cell": {"a": 4.291, "b": 12.515, "c": 9.583}, "sites": [["La", "8f", 0, 0.1414, 0.0649], ["Y", "4c", 0, 0.4265, 0.25], ["Ga", "4c", 0, 0.7623, 0.25]], "relaxed_in": "r²SCAN", "starting_structure": "a calculated one from the Alexandria database"}, "ground_state": {"method": "r²SCAN", "program": "our DFT code", "energy_above_hull_meV_per_atom": 77, "magnetic_order": "ferromagnetic", "kind_of_order_is_decided_in_this_method": false}, "notes_on_the_results": {"notes": ["Within 1.5 eV of the Fermi level the density of states, per eV and atom and averaged over about 0.1 eV, is highest (1.72) at the upper end of that range. Within 1.5 eV of the Fermi level it is lowest (0.77) at −1.30 eV."]}, "run_times": {"this_property": ["Our DFT code, r²SCAN single point with density of states (8 atoms, 324 k-points, 1,792-point k-mesh for the density of states, spin-polarised): 2.4 min on 16 vCPUs (Intel Xeon)."]}}